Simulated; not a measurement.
{"formula": "Ti2VO6", "space_group": "P4_2/mnm", "property": "dielectric response", "method": {"name": "r²SCAN+U (U = 1.4 eV on Ti and 1 eV on V) finite displacements for the vibrations and the Born charges, by forces and Berry phases, and HSE06 perturbation theory for the electronic permittivity, at 0 K, in its magnetic order and averaged over that order's domains", "program": "dft", "known_error": "In our tests of this method on magnetic insulators in which HSE06 gave a value, most of them with a U, the electronic permittivity was typically 5% from the measured one (12 crystals, whose mean errors reached 10%), and the static one typically 7% (15, many measured at room temperature, whose mean errors reached 21%)."}, "notes": ["Perturbation theory here doesn't take r²SCAN with spin, so the electronic permittivity is HSE06's, on the same structure.", "The indices and the reflectance, at normal incidence, hold well below the gap and above the vibrations, and the polarisability is by Clausius and Mossotti's relation. A single permittivity is a mean over directions, and the single index and the reflectance follow from the mean electronic permittivity. The principal indices are listed lowest first, and the birefringence is their spread.", "Tensors have x along a and y in the plane of a and b, and a Born tensor is that of the atom at its site's listed position, with a row for each direction of the field. An element's sites are numbered in the structure's order.", "The listed frequencies are harmonic, at Γ and transverse, with each degenerate set given once, and a negative one is imaginary. Stability away from Γ wasn't calculated.", "The remaining notes are on the crystal's structure and ground state.", "r²SCAN+U can choose the wrong magnetic order, or give one to a crystal that really has none.", "A U can give moments to a compound with one d electron that really has none, as it does the metal SrVO₃, and VO₂, whose ions really pair."], "caution": "Some of these results are doubtful; see the notes after them.", "values": {"static_permittivity": null, "electronic_permittivity": 6.53, "ionic_permittivity": null, "refractive_index": 2.55, "principal_refractive_indices": [2.518, 2.518, 2.626], "birefringence": 0.108, "reflectance_below_the_gap": 0.191, "electronic_polarisability_Å3_per_formula_unit": 14.3, "static_permittivity_tensor": null, "electronic_permittivity_tensor": [[6.34, 0, 0], [0, 6.34, 0], [0, 0, 6.9]], "born_charges_e": [{"site": "Ti", "mean": 6.71, "tensor": [[6.52, 0.75, 0], [0.75, 6.52, 0], [0, 0, 7.1]]}, {"site": "V", "mean": 6.35, "tensor": [[6.28, 1.93, 0], [1.93, 6.28, 0], [0, 0, 6.49]]}, {"site": "O1", "mean": -3.47, "tensor": [[-3.49, -2.16, 0], [-2.16, -3.49, 0], [0, 0, -3.44]]}, {"site": "O2", "mean": -3.21, "tensor": [[-3.09, -1.66, 0.09], [-1.66, -3.09, 0.09], [-0.16, -0.16, -3.45]]}], "infrared_active_frequencies_cm-1": [-159, 177, 204, 299, 314, 383, 384, 413, 454, 509, 536, 751], "permittivity_that_each_adds": null, "other_optical_frequencies_cm-1": [85, 126, 148, 227, 234, 297, 315, 328, 346, 356, 379, 379, 393, 439, 440, 467, 494, 504, 524, 571, 581, 696, 718, 723, 817], "highest_polar_longitudinal_frequency_cm-1": 856}, "structure": {"cell": {"a": 4.549, "c": 8.904}, "sites": [["Ti", "4e", 0, 0, 0.3308], ["V", "2a", 0, 0, 0], ["O", "4f", 0.2968, 0.2968, 0], ["O", "8j", 0.3043, 0.3043, 0.3332]], "relaxed_in": "r²SCAN+U (U = 1.4 eV on Ti and 1 eV on V)", "starting_structure": "a calculated one from the Alexandria database"}, "ground_state": {"method": "r²SCAN+U", "program": "dft", "energy_above_hull_meV_per_atom": 21, "magnetic_order": "antiferromagnetic"}, "notes_on_the_results": {"notes": ["The static permittivity is too unsure to count as a result. A vibration at Γ is imaginary, at 159i cm⁻¹, so in r²SCAN+U the crystal would distort, unless zero-point motion or heat holds it. The ions' response holds only at a minimum. Moving the atoms along the vibration at 159i cm⁻¹ would lower the space group to Amm2 or Pmn2_1, or further, depending on how its components are combined. From the electrons and the real vibrations alone, the static permittivity would be 37.0 in the plane of a and b and 101 along c, with a mean of 58.3.", "The lowest optical vibration's kinetic energy is 39% O, 39% V and 23% Ti, and the highest one's 98% O.", "By site, the lowest vibration's kinetic energy is 39% V, 23% Ti, 20% O1 and 19% O2.", "Where the gap without exact exchange is narrow or closed, as it is here, HSE06's electronic permittivity can be far off.", "The structure's symmetry forbids piezoelectricity.", "For comparison, the crystal was relaxed again and calculated wholly in PBEsol, with a U of 2.4 eV on V. Its volume there is 0.9% smaller. That gives a mean electronic permittivity of 8.72 and no firm static one, with the lowest vibration at 168i cm⁻¹. That relaxation, and any run in PBEsol with phonons or Berry phases, count in this record's times, but not in its values."]}, "run_times": {"this_property": ["r²SCAN+U finite-difference Γ-point phonons with their ground state (36 atoms, 72 k-points, spin-polarised): 82 min on 16 vCPUs (AMD EPYC).", "r²SCAN+U single point with Berry-phase polarisation, 31 runs (36 atoms, 160 k-points, spin-polarised): 4.6 to 8.1 min each on 16 vCPUs (AMD EPYC), summing to 3.2 h.", "HSE06 single point (36 atoms, 24 k-points, spin-polarised): 8.5 min on 16 vCPUs (AMD EPYC).", "HSE06 DFPT permittivity and Born charges with their ground state (36 atoms, 24 k-points, spin-polarised): 37 min on 32 vCPUs (AMD EPYC).", "PBEsol+U single point, 2 runs (36 atoms, 24 k-points, spin-polarised): 33 to 46 s each on 4 vCPUs (AMD EPYC).", "PBEsol+U single point (36 atoms, 108 k-points, spin-polarised): 22 s on 16 vCPUs (AMD EPYC).", "PBEsol+U search for the lowest filling of the orbitals (36 atoms, 8 k-points, spin-polarised, light settings): 3.5 min on 4 vCPUs (AMD EPYC).", "PBEsol+U relaxation (36 atoms, 24 k-points, spin-polarised, 7 steps): 20 s on 16 vCPUs (AMD EPYC).", "PBEsol+U single point with band energies, 3 runs (36 atoms, 108 k-points, spin-polarised): from 26 s (bands at 8 k-points) to 54 s (bands at 46 k-points) on 16 vCPUs (AMD EPYC), summing to 2.1 min.", "PBEsol+U DFPT Γ-point phonons, permittivity and Born charges with their ground state (36 atoms, 72 k-points, 288-point k-mesh for the field's response in a reduced basis, spin-polarised): 80 min on 32 vCPUs (AMD EPYC).", "Together these used 139 vCPU-hours."]}}